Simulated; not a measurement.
{"formula": "Sr2ScSbO6", "space_group": "P2_1/c", "property": "point defect", "of": {"defect": "Sb on Sc's site"}, "method": {"name": "HSE06 supercell at one k-point, with the atoms held where r²SCAN left them after a search in PBEsol, and corrected for its size", "program": "VASP 6.6.1, with our DFT code for the band gap and the permittivities, and pydefect 0.10.1 for the correction"}, "notes": ["Charges from +2 to 0 were calculated, in a supercell of 80 atoms whose images lie 11.4 Å apart. There, at one mean-value k-point, away from Γ, VASP relaxed ten defect structures with PBEsol, and then, with r²SCAN, the best at each charge that the defect held. A relaxation stops, often at its first step in the second functional, once it is predicted to gain under 4 meV more in the first or 8 meV in the second, and that gain is counted. One that runs out of steps may have up to 50 meV left. The size correction (after Kumagai and Oba) uses a static permittivity of 18 to 21 by axis.", "VASP then ran HSE06 on three of the defect's structures and on the perfect cell, with the atoms held. Those are the states that were stable in r²SCAN or might become so, and the hybrid hasn't tested any other charge. The valence-band top is the perfect cell's highest level, moved by r²SCAN's step from its k-point to the true top, and the gap of 5.7 eV is HSE06's by our DFT code. These values leave out spin–orbit coupling, which hardly changes the ground state's gap.", "Only the nearest neighbours are listed, so longer bonds may be left out.", "The remaining notes are on the crystal's structure and ground state.", "The gap in r²SCAN is typically 20 to 30% too narrow, by our tests."], "caution": "Some of these results are doubtful; see the notes after them.", "values": {"host_band_gap_eV": 5.71, "stable_charges": [2, 0], "further_charges_may_be_stable": true, "transition_levels": [{"charges": "+2/0", "above_valence_band_eV": 3.35, "below_conduction_band_eV": 2.35}]}, "structure": {"cell": {"a": 5.7, "b": 5.689, "c": 9.848, "beta": 125.3}, "sites": [["Sr", "4e", 0.254, 0.0167, 0.7503], ["Sc", "2a", 0, 0, 0], ["Sb", "2d", 0.5, 0, 0.5], ["O", "4e", 0.2001, 0.0074, 0.2568], ["O", "4e", 0.2641, 0.7212, 0.0296], ["O", "4e", 0.3098, 0.2333, 0.0297]], "relaxed_in": "r²SCAN", "starting_structure": "a calculated one from the Materials Project"}, "ground_state": {"method": "r²SCAN", "program": "our DFT code", "energy_above_hull_meV_per_atom": 0, "magnetic_order": "none"}, "notes_on_the_results": {"notes": ["As the Fermi level rises through the gap, the defect's charge goes from +2 to 0. (+2/0) lies 3.35 eV above the valence-band top and 2.35 eV below the conduction-band bottom. It takes more than one electron at once (negative U), and there the charge +1 lies 0.23 eV higher. No negative state was found to be stable in the gap.", "Counting from the valence-band top, the study from r²SCAN's energies, in the same gap, has (+2/0) at 3.40 eV.", "At a charge of +2, it has 6 O at 1.99 Å, where Sc had 6 O at 2.09 Å. At a charge of 0, it has 6 O at 2.18 Å, where Sc had 6 O at 2.09 Å.", "No run was made at a negative charge, since the search stops where PBEsol shows no level of the defect's own for more electrons, so such a state isn't ruled out.", "HSE06 often makes so wide a gap too narrow, by a few tenths of an eV or, in the widest, by over 2 eV, so levels may lie further from one edge or both than is given, and one just inside the true gap may be missed."], "on_the_method": {"known_error": "This sort of defect wasn't checked systematically, but donors' levels deeper than 0.1 eV were 0.3 eV from measured ones on average, and anion vacancies' 0.5 eV."}}, "run_times": {"this_property": ["Our DFT code, r²SCAN single point (20 atoms, 36 k-points): 11 s on 4 vCPUs (Intel Xeon 6975P-C).", "Our DFT code, HSE06 single point with band energies (20 atoms, 24 k-points, bands at 3 k-points): 95 s on 16 vCPUs (Intel Xeon).", "Our DFT code, r²SCAN single point with band energies (20 atoms, 80 k-points, bands at 4 k-points): 30 s on 4 vCPUs (Intel Xeon).", "Our DFT code, r²SCAN DFPT Γ-point phonons, permittivity and Born charges with their ground state (20 atoms, 36 k-points, further k-points of its own for the field's response): 43 s on 16 vCPUs (AMD EPYC).", "pydefect, finite-size charge corrections, 9 runs: 2 to 3 s each on 4 vCPUs, summing to 20 s.", "Its runs, timed or not, include those on the perfect crystal, and the semilocal search for the defect's structures."]}}